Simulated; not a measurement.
{"formula": "CuFeRhO4", "space_group": "P4_122", "property": "Bader charges", "method": {"name": "r²SCAN+U (U = 3 eV on Cu and 2.5 eV on Fe), with Bader's analysis of the density", "program": "our DFT code", "known_error": "In our tests on over 100 crystals, our DFT code's and VASP's mean charges of an element differed by 0.01 e in the median, and by about 0.3 e at most, in perchlorates, where our DFT code's match a calculation with all the electrons."}, "notes": ["Sites are numbered by element in the order of the structure's list, and are given only where an element's atoms differ by 0.05 e or more.", "A Bader charge is not an oxidation state: in a salt it's usually smaller, and in an alloy it also counts how the atoms share the space.", "Our own script averages the atoms' charges, and gives any maximum of the density on a bond between two like atoms of a non-metal or metalloid to those atoms.", "The remaining notes are on the crystal's structure and ground state.", "In our tests on ten oxides and oxychlorides of divalent Cu, the gap in r²SCAN with a U missed measured ones by 0.4 eV on average, and was from 1.0 too narrow to 0.4 too wide.", "r²SCAN+U can choose the wrong magnetic order, or give one to a crystal that really has none.", "Where Cu is beyond divalent, the gap and the moments can be false: r²SCAN with a U gave both to LaCuO₃, whose films are paramagnetic metals (Wang et al., arXiv:2504.07369, 2025)."], "structure": {"cell": {"a": 6.161, "c": 7.868}, "sites": [["Cu", "4c", 0.2545, 0.2545, 0.375], ["Fe", "4a", 0, 0.2489, 0], ["Rh", "4b", 0.5, 0.2463, 0], ["O", "8d", 0.0309, 0.2476, 0.744], ["O", "8d", 0.2495, 0.4635, 0.0073]], "relaxed_in": "r²SCAN+U (U = 3 eV on Cu and 2.5 eV on Fe)", "starting_structure": "a calculated one from the Open Quantum Materials Database"}, "values": {"mean_charges_e": {"Cu": 1.16, "Fe": 1.9, "Rh": 1.38, "O": -1.11}, "charges_of_unlike_sites_e": {"O1": -1.16, "O2": -1.06}, "mean_basin_volumes_Å3": {"Cu": 11.1, "Fe": 7.5, "Rh": 11.4, "O": 11.2}}, "ground_state": {"method": "r²SCAN+U", "program": "our DFT code", "energy_above_hull_meV_per_atom": 43, "magnetic_order": "ferrimagnetic"}, "run_times": {"this_property": ["Our DFT code, r²SCAN+U single point with Bader charges (28 atoms, 150 k-points, spin-polarised): 2.0 min on 16 vCPUs (Intel Xeon)."]}}